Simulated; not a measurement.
{"formula": "Sn3O4", "space_group": "P4_2/mbc", "property": "dielectric response", "method": {"name": "r²SCAN perturbation theory, at 0 K", "program": "dft", "known_error": "In our tests against measurements, in r²SCAN, electronic permittivities of main-group and closed-shell compounds were typically 4% too high (65 crystals), and static ones under 20 were 4% off (85, mostly measured at room temperature)."}, "notes": ["The indices and the reflectance, at normal incidence, hold well below the gap and above the vibrations, and the polarisability is by Clausius and Mossotti's relation. A single permittivity is a mean over directions, and the single index and the reflectance follow from the mean electronic permittivity. The principal indices are listed lowest first, and the birefringence is their spread.", "Tensors have x along a and y in the plane of a and b, and a Born tensor is that of the atom at its site's listed position, with a row for each direction of the field. An element's sites are numbered in the structure's order.", "The listed frequencies are harmonic, at Γ and transverse, with each degenerate set given once. Stability away from Γ wasn't calculated.", "The values leave out spin–orbit coupling.", "The remaining notes are on the crystal's structure and ground state.", "The gap in r²SCAN is typically 20 to 30% too narrow, by our tests."], "caution": "Some of these results are doubtful; see the notes after them.", "structure": {"cell": {"a": 8.678, "c": 6.222}, "sites": [["Sn", "4d", 0, 0.5, 0.25], ["Sn", "8h", 0.1482, 0.1657, 0], ["O", "8g", 0.3314, 0.8314, 0.25], ["O", "8h", 0.1002, 0.6246, 0]], "relaxed_in": "r²SCAN", "starting_structure": "a guess, made by putting other elements into another crystal's structure, and relaxing or resizing it with learned potentials"}, "values": {"static_permittivity": 13.0, "electronic_permittivity": 5.15, "ionic_permittivity": 7.82, "refractive_index": 2.27, "principal_refractive_indices": [2.258, 2.258, 2.291], "birefringence": 0.033, "reflectance_below_the_gap": 0.151, "electronic_polarisability_Å3_per_formula_unit": 16.2, "static_permittivity_tensor": [[14.0, 0, 0], [0, 14.0, 0], [0, 0, 11.0]], "electronic_permittivity_tensor": [[5.1, 0, 0], [0, 5.1, 0], [0, 0, 5.25]], "born_charges_e": [{"site": "Sn1", "mean": 4.07, "tensor": [[3.89, -0.2, 0], [-0.2, 3.89, 0], [0, 0, 4.43]]}, {"site": "Sn2", "mean": 2.84, "tensor": [[2.96, -0.42, 0], [-0.46, 2.91, 0], [0, 0, 2.65]]}, {"site": "O1", "mean": -2.42, "tensor": [[-2.24, -0.15, 0.81], [-0.15, -2.24, -0.81], [1.03, -1.03, -2.8]]}, {"site": "O2", "mean": -2.45, "tensor": [[-3.5, -0.18, 0], [-0.42, -1.78, 0], [0, 0, -2.07]]}], "infrared_active_frequencies_cm-1": [82, 90, 106, 125, 158, 187, 202, 265, 316, 348, 420, 431, 471, 481, 546, 552], "permittivity_that_each_adds": [0.14, 1.03, 0.11, 0.23, 0.01, 0.33, 1.54, 0.04, 0.96, 0.68, 0.09, 1.35, 1.03, 0.11, 0.16, 0.0], "other_optical_frequencies_cm-1": [53, 59, 74, 90, 99, 104, 108, 112, 114, 123, 136, 161, 162, 169, 173, 179, 180, 213, 215, 223, 264, 289, 310, 319, 333, 349, 397, 406, 421, 442, 445, 456, 489, 500, 503, 523, 525, 543, 563, 574, 585, 611, 616, 621], "highest_polar_longitudinal_frequency_cm-1": 603}, "measured": ["Measured on Sn3O4 (monoclinic, P21/c): highest zone-centre phonon 700 cm⁻¹ (film, 295 K, Raman)."], "ground_state": {"method": "r²SCAN", "program": "dft", "energy_above_hull_meV_per_atom": 38, "magnetic_order": "none"}, "notes_on_the_results": {"notes": ["The k-mesh may be coarse for the vibrations. It wasn't refined further, since a small error in their forces would change the static permittivity by under 4%.", "Of the 7.82 that the ions add to the mean permittivity, 1.54 comes from the vibration at 202 cm⁻¹ (kinetic energy 78% Sn and 22% O), 1.35 from that at 431 cm⁻¹ (85% O and 15% Sn) and 1.03 from that at 471 cm⁻¹ (85% O and 15% Sn). The lowest vibration that adds 0.1 or more is at 82 cm⁻¹ (89% Sn and 11% O), and adds 0.14. The polar vibrations' mean frequency, weighted by what each adds and taken over inverse squares, is 177 cm⁻¹.", "The lowest optical vibration's kinetic energy is 90% Sn, and the highest one's 97% O.", "The structure's symmetry forbids piezoelectricity."]}, "run_times": {"this_property": ["r²SCAN DFPT Γ-point phonons, permittivity and Born charges with their ground state (28 atoms, 45 k-points, further k-points of its own for the field's response): 2.0 min on 16 vCPUs (AMD EPYC)."]}}